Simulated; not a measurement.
{"material": "Pm-3m LaB₆(111) on Im-3m V(100)", "family": "joints between two conductors", "design": {"substrate": "V", "film": "LaB6", "fit": 1}, "method": "One abrupt interface between two stoichiometric slabs in vacuum, at 0 K, with the film strained to the substrate. Indices are on the axes of each space group's standard setting. Each crystal was relaxed beforehand in r²SCAN+rVV10 in VASP. The learned potential PET-MAD ranked its faces and endings, and with D3 chose the arrangement, and but for magnetic metals and some other magnets set the film's thinning and inner displacements and each slab's far face, which DFT holds as they are. r²SCAN+rVV10 in our DFT code (PAW, 480 eV, dipole correction) relaxed up to 6 Å on each side of the interface, and the same atoms of each slab alone, for up to three pairs of endings. The values are those of the pair with the highest work of separation less the cost of its two cuts, which is the potential's less what the bare slabs gain in DFT.", "check_against_measurements": {"summary": "The works were compared with published values for 30 pairs. The 6 pairs of solid elements, whose values rest on estimated surface energies, were 0.27 J/m² off (root mean square), but the 24 of a metal on a carbide, nitride or boride, mostly measured as liquid drops and then raised by 28% (the median by which the solid metals' calculated surface energies exceed their liquids' measured surface tensions), were 1.3 J/m² too high on average, and their differences hardly beat predicting none (1.15 against 1.26 J/m²). The work functions of 41 faces, nearly all of elements, were 0.31 eV off, and 0.11 eV too low on average. Works between other compounds, and the distance, are unchecked. About a fifth of the library was added after this comparison: most of its magnets, ordered alloys and semimetals, every crystal of over 24 atoms, and those with Pr, Nd or a noble gas.", "properties": {"work of separation": {"bar": "missed, with an error in a change of 1.18 J/m², against a bar of 0.45 and 1.44 for predicting no change", "least_change_taken_as_resolved": "1.45 J/m²"}, "contact potential": {"bar": "missed, with an error in a change of 0.41 eV, against a bar of 0.30 and 0.82 for predicting no change", "least_change_taken_as_resolved": "0.45 eV"}}}, "warnings": ["V is taken to have no magnetic order, and so has no spin here, whether or not r²SCAN would give it a moment.", "Nothing tests how far the two crystals would react in time, or whether this interface could be grown. Other faces, endings or oxygen contents can give very different values."], "substrate": {"formula": "V", "space_group": "Im-3m", "lattice_lengths_A": [2.979, 2.979, 2.979], "face": "(100)", "cells_in_the_ending": 1, "outer_planes_before_relaxing": "V, V at 1.5 Å, V at 3.0 Å", "bare_work_function_eV": 3.85}, "film": {"formula": "LaB6", "space_group": "Pm-3m", "lattice_lengths_A": [4.148, 4.148, 4.148], "face": "(111)", "cells_in_the_ending": 1, "outer_planes_before_relaxing": "B₃, La at 0.5 Å, B₃ at 1.0 Å, B₃ at 2.4 Å", "on_the_relaxed_bare_face": "each element's outermost atom lies at a depth of 0.0 Å for B and 0.5 Å for La", "note": "The lattice lengths are the unstrained crystal's, and the bare levels the strained film's.", "bare_work_function_eV": 3.93}, "fit": "3 cells of LaB₆(111) on 10 of V(100), with [10-1] along [001], in 88.7 Å² and 185 atoms; the film is strained by +1.6% and −2.3% in the plane and +0.3% along its normal", "values": {"work_of_separation_J_per_m2": 2.83, "shortest_distance_across_A": 2.07, "contact_potential_eV": 0.09}, "standard_errors": {}, "definitions": {"work_of_separation_J_per_m2": "The energy to part the interface into two relaxed slabs, with the film still strained.", "shortest_distance_across_A": "The shortest distance between an atom of the substrate and one of the film.", "contact_potential_eV": "The film's work function less the substrate's, on the bare faces that join."}, "search": ["the learned potential PET-MAD, with D3's dispersion, relaxed 32 placings, and has a work of separation of 3.10 J/m² for this one", "LaB₆ ends, before relaxing and in one cell of its face, in B₃, La at 0.5 Å, B₃ at 1.0 Å, B₃ at 2.4 Å"], "other_endings": [], "bonding": "shortest distance across 2.07 Å (B–V, the film's atom first); contacts within 1.17 times their covalent radii and 0.7 Å of both atoms' shortest: B–V 39.4 per nm² at 2.07–2.74 Å, La–V 2.3 per nm² at 2.79–2.89 Å", "structure": {"cell_A": [[-5.958, 0.0, 0.0], [-2.979, -14.894, 0.0], [0.0, 0.0, 35.84]], "symbols": "V V V V V V V V V V V V V V V V V V V V V V V V V V V V V V V V V V V V V V V V V V V V V V V V V V V V V V V V V V V V V V V V V V V V V V V V V V V V V V V V B B B La B B B B B B La B B B B B B La B B B B B B La B B B B B B La B B B B B B La B B B B B B La B B B B B B La B B B B B B La B B B B B B La B B B B B B La B B B B B B La B B B B B B La B B B B B B La B B B B B B La B B B", "substrate_atoms": 80, "positions_from_the_learned_potential_A": [[-4.47, -10.43, 6.79], [-5.96, -8.94, 8.13], [-4.47, -10.43, 9.62], [-5.96, -11.92, 11.15], [-4.47, -10.41, 12.6], [-5.96, -11.89, 14.1], [-4.42, -10.42, 15.53], [-5.64, -11.87, 16.93], [-4.47, -7.45, 6.79], [-5.96, -5.96, 8.13], [-4.47, -7.45, 9.62], [-5.96, -8.94, 11.15], [-4.44, -7.46, 12.66], [-5.94, -8.91, 14.18], [-4.33, -7.37, 15.75], [-5.94, -8.9, 17.09], [-4.47, -4.48, 6.79], [-5.96, -2.98, 8.13], [-4.47, -4.47, 9.62], [-5.96, -5.96, 11.15], [-4.45, -4.5, 12.58], [-5.85, -6.0, 14.17], [-4.42, -4.47, 15.6], [-5.76, -5.87, 17.18], [-4.47, -1.5, 6.79], [-5.96, -0.01, 8.13], [-4.47, -1.49, 9.62], [-5.96, -2.98, 11.15], [-4.48, -1.47, 12.57], [-5.92, -2.96, 14.02], [-4.5, -1.49, 15.56], [-5.93, -2.98, 16.87], [-7.45, -10.43, 6.79], [-2.98, -8.94, 8.13], [-7.45, -10.43, 9.62], [-2.98, -11.92, 11.15], [-7.44, -10.4, 12.62], [-2.97, -11.91, 14.06], [-7.44, -10.38, 15.67], [-3.02, -12.12, 16.87], [-1.49, -7.45, 6.79], [-2.98, -5.96, 8.13], [-1.49, -7.45, 9.62], [-2.98, -8.94, 11.15], [-7.42, -7.45, 12.65], [-2.95, -8.9, 14.19], [-7.36, -7.38, 15.74], [-2.89, -8.89, 17.12], [-1.49, -4.48, 6.79], [-2.98, -2.98, 8.13], [-1.49, -4.47, 9.62], [-2.98, -5.96, 11.15], [-1.46, -4.5, 12.57], [-2.9, -5.95, 14.15], [-1.36, -4.46, 15.48], [-2.48, -5.42, 17.27], [-1.49, -1.5, 6.79], [-2.98, -0.01, 8.13], [-1.49, -1.49, 9.62], [-2.98, -2.98, 11.15], [-1.49, -1.47, 12.58], [-2.98, -2.97, 13.99], [-1.45, -1.43, 15.58], [-2.9, -2.94, 16.65], [-4.47, -13.41, 6.79], [-5.96, -11.92, 8.13], [-4.47, -13.41, 9.62], [-2.98, -0.0, 11.15], [-4.49, -13.4, 12.6], [-3.02, -0.01, 14.13], [-4.52, -13.46, 15.63], [-3.25, -0.09, 17.29], [-7.45, -13.41, 6.79], [-2.98, -11.92, 8.13], [-7.45, -13.41, 9.62], [-5.96, -0.0, 11.15], [-7.45, -13.4, 12.6], [-0.03, -0.0, 14.12], [-7.44, -13.41, 15.57], [-8.8, -14.77, 17.06], [-6.07, -10.95, 29.05], [-3.89, -7.37, 29.04], [-7.69, -10.95, 29.04], [-6.89, -8.14, 28.63], [-4.77, -10.28, 28.31], [-3.9, -8.81, 28.3], [-3.03, -10.28, 28.31], [-3.03, -9.3, 26.82], [-3.9, -10.79, 26.84], [-4.77, -9.3, 26.82], [-6.87, -11.48, 26.28], [-1.81, -8.66, 25.85], [-6.88, -7.16, 25.85], [-5.99, -8.66, 25.85], [-6.01, -7.66, 24.39], [-6.88, -9.17, 24.41], [-1.79, -7.66, 24.39], [-3.9, -9.82, 23.92], [-4.78, -6.99, 23.44], [-6.9, -10.51, 23.44], [-3.0, -6.99, 23.46], [-6.03, -10.97, 22.02], [-3.86, -7.52, 22.06], [-7.8, -11.02, 22.02], [-6.92, -8.19, 21.59], [-4.83, -10.27, 21.1], [-3.87, -8.85, 21.13], [-3.08, -10.36, 21.09], [-3.05, -9.34, 19.65], [-4.04, -10.79, 19.66], [-4.8, -9.21, 19.65], [-7.01, -11.38, 19.32], [-7.67, -8.75, 18.85], [-7.17, -7.27, 18.16], [-6.12, -8.4, 19.08], [-3.09, -5.99, 29.05], [-0.92, -2.41, 29.04], [-4.71, -5.99, 29.04], [-3.91, -3.17, 28.63], [-1.79, -5.31, 28.31], [-0.92, -3.84, 28.3], [-6.01, -5.31, 28.31], [-6.0, -4.34, 26.82], [-6.88, -5.83, 26.84], [-1.8, -4.34, 26.82], [-3.9, -6.51, 26.28], [-4.79, -3.7, 25.85], [-3.9, -2.19, 25.85], [-3.02, -3.7, 25.85], [-3.03, -2.7, 24.39], [-3.9, -4.21, 24.41], [-4.77, -2.69, 24.39], [-6.88, -4.86, 23.92], [-1.8, -2.08, 23.37], [-3.9, -5.49, 23.41], [-5.98, -2.06, 23.38], [-2.97, -6.0, 22.01], [-0.87, -2.59, 21.93], [-4.76, -6.03, 21.97], [-3.91, -3.24, 21.3], [-1.74, -5.43, 20.94], [-0.81, -3.92, 20.88], [-5.96, -5.44, 20.9], [-5.95, -4.49, 19.31], [-6.95, -5.93, 19.35], [-1.82, -4.37, 19.54], [-3.88, -6.62, 19.41], [-4.59, -4.01, 18.18], [-4.05, -2.23, 18.3], [-2.99, -3.7, 18.64], [-6.07, -1.02, 29.05], [-6.87, -12.34, 29.04], [-1.73, -1.02, 29.04], [-3.91, -13.1, 28.63], [-4.77, -0.35, 28.31], [-6.88, -13.77, 28.3], [-3.03, -0.35, 28.31], [-6.0, -14.27, 26.82], [-3.9, -0.86, 26.84], [-7.75, -14.27, 26.82], [-0.92, -1.55, 26.28], [-4.79, -13.63, 25.85], [-3.9, -12.12, 25.85], [-3.02, -13.63, 25.85], [-3.03, -12.63, 24.39], [-3.9, -14.14, 24.41], [-4.77, -12.62, 24.39], [-6.88, -14.79, 23.92], [-7.77, -12.02, 23.43], [-0.92, -0.56, 23.38], [-6.0, -12.0, 23.42], [-5.98, -1.05, 21.94], [-6.87, -12.51, 21.97], [-1.82, -1.09, 21.94], [-3.93, -13.15, 21.4], [-4.78, -0.4, 20.91], [-6.84, -13.82, 20.89], [-3.03, -0.44, 20.91], [-5.97, -14.32, 19.42], [-4.01, -0.96, 19.43], [-7.78, -14.27, 19.42], [-1.09, -1.57, 19.26], [-4.73, -13.62, 18.23], [-4.09, -12.12, 18.74], [-3.07, -13.43, 18.69]], "relaxed_positions_A": [[-4.47, -10.43, 6.79], [-5.96, -8.94, 8.13], [-4.47, -10.43, 9.62], [-5.96, -11.92, 11.15], [-4.46, -10.38, 12.62], [-5.99, -11.83, 14.12], [-4.4, -10.34, 15.54], [-5.61, -11.88, 16.96], [-4.47, -7.45, 6.79], [-5.96, -5.96, 8.13], [-4.47, -7.45, 9.62], [-5.96, -8.94, 11.15], [-4.46, -7.45, 12.67], [-5.93, -8.87, 14.19], [-4.33, -7.26, 15.72], [-5.78, -8.79, 17.07], [-4.47, -4.48, 6.79], [-5.96, -2.98, 8.13], [-4.47, -4.47, 9.62], [-5.96, -5.96, 11.15], [-4.45, -4.49, 12.58], [-5.88, -5.94, 14.2], [-4.36, -4.33, 15.63], [-5.87, -5.6, 17.22], [-4.47, -1.5, 6.79], [-5.96, -0.01, 8.13], [-4.47, -1.49, 9.62], [-5.96, -2.98, 11.15], [-4.48, -1.47, 12.54], [-5.91, -2.94, 14.01], [-4.38, -1.35, 15.38], [-5.61, -2.59, 16.78], [-7.45, -10.43, 6.79], [-2.98, -8.94, 8.13], [-7.45, -10.43, 9.62], [-2.98, -11.92, 11.15], [-7.44, -10.38, 12.63], [-2.95, -11.81, 14.09], [-7.39, -10.3, 15.65], [-3.06, -12.06, 16.9], [-1.49, -7.45, 6.79], [-2.98, -5.96, 8.13], [-1.49, -7.45, 9.62], [-2.98, -8.94, 11.15], [-7.42, -7.44, 12.67], [-2.93, -8.85, 14.18], [-7.34, -7.31, 15.76], [-2.87, -8.67, 17.05], [-1.49, -4.48, 6.79], [-2.98, -2.98, 8.13], [-1.49, -4.47, 9.62], [-2.98, -5.96, 11.15], [-1.48, -4.5, 12.6], [-2.92, -5.93, 14.17], [-1.32, -4.35, 15.53], [-2.47, -5.36, 17.22], [-1.49, -1.5, 6.79], [-2.98, -0.01, 8.13], [-1.49, -1.49, 9.62], [-2.98, -2.98, 11.15], [-1.5, -1.48, 12.57], [-2.92, -2.95, 14.0], [-1.43, -1.33, 15.49], [-2.75, -2.79, 16.76], [-4.47, -13.41, 6.79], [-5.96, -11.92, 8.13], [-4.47, -13.41, 9.62], [-2.98, -0.0, 11.15], [-4.49, -13.36, 12.6], [-3.02, 0.07, 14.06], [-4.55, -13.41, 15.64], [-3.36, -0.16, 17.44], [-7.45, -13.41, 6.79], [-2.98, -11.92, 8.13], [-7.45, -13.41, 9.62], [-5.96, -0.0, 11.15], [-7.47, -13.36, 12.62], [-0.06, 0.07, 14.07], [-7.45, -13.29, 15.55], [-8.75, -14.66, 17.02], [-6.04, -10.93, 29.09], [-3.87, -7.35, 29.09], [-7.66, -10.93, 29.09], [-6.86, -8.12, 28.68], [-4.74, -10.26, 28.36], [-3.87, -8.79, 28.34], [-3.0, -10.26, 28.36], [-3.0, -9.29, 26.87], [-3.87, -10.77, 26.88], [-4.75, -9.28, 26.87], [-6.85, -11.46, 26.32], [-1.78, -8.64, 25.89], [-6.85, -7.14, 25.89], [-5.97, -8.64, 25.89], [-5.98, -7.64, 24.44], [-6.85, -9.15, 24.45], [-1.76, -7.64, 24.44], [-3.87, -9.81, 23.97], [-4.75, -6.99, 23.5], [-6.88, -10.49, 23.49], [-2.98, -6.99, 23.5], [-6.0, -10.97, 22.07], [-3.85, -7.51, 22.09], [-7.77, -10.99, 22.06], [-6.88, -8.18, 21.66], [-4.81, -10.29, 21.15], [-3.86, -8.84, 21.15], [-3.04, -10.36, 21.12], [-3.06, -9.34, 19.64], [-4.01, -10.82, 19.71], [-4.79, -9.25, 19.7], [-6.99, -11.41, 19.35], [-7.69, -8.74, 18.86], [-7.08, -7.25, 18.23], [-6.12, -8.52, 19.09], [-3.06, -5.97, 29.09], [-0.89, -2.39, 29.09], [-4.68, -5.97, 29.09], [-3.88, -3.15, 28.68], [-1.76, -5.29, 28.36], [-0.89, -3.82, 28.34], [-5.98, -5.3, 28.36], [-5.98, -4.32, 26.87], [-6.85, -5.81, 26.88], [-1.77, -4.32, 26.87], [-3.87, -6.49, 26.32], [-4.76, -3.68, 25.89], [-3.88, -2.18, 25.89], [-2.99, -3.68, 25.89], [-3.01, -2.68, 24.44], [-3.87, -4.19, 24.45], [-4.74, -2.67, 24.44], [-6.85, -4.84, 23.97], [-1.78, -2.07, 23.45], [-3.87, -5.49, 23.46], [-5.96, -2.06, 23.46], [-2.95, -6.0, 22.04], [-0.86, -2.59, 22.0], [-4.75, -6.01, 22.03], [-3.86, -3.22, 21.47], [-1.72, -5.44, 21.0], [-0.82, -3.91, 20.95], [-5.94, -5.44, 20.99], [-5.9, -4.48, 19.44], [-6.89, -5.93, 19.41], [-1.78, -4.39, 19.58], [-3.9, -6.6, 19.39], [-4.62, -3.91, 18.3], [-3.89, -2.27, 18.54], [-2.98, -3.72, 18.72], [-6.04, -1.0, 29.09], [-6.85, -12.32, 29.09], [-1.7, -1.0, 29.09], [-3.88, -13.08, 28.68], [-4.74, -0.33, 28.36], [-6.85, -13.75, 28.34], [-3.0, -0.33, 28.36], [-5.98, -14.25, 26.87], [-3.87, -0.84, 26.88], [-7.73, -14.25, 26.87], [-0.89, -1.53, 26.32], [-4.76, -13.61, 25.89], [-3.88, -12.11, 25.89], [-2.99, -13.61, 25.89], [-3.01, -12.61, 24.44], [-3.87, -14.12, 24.45], [-4.74, -12.6, 24.44], [-6.85, -14.77, 23.97], [-7.75, -12.0, 23.49], [-0.9, -0.55, 23.45], [-5.97, -11.99, 23.48], [-5.96, -1.04, 22.01], [-6.85, -12.5, 22.04], [-1.78, -1.06, 22.0], [-3.9, -13.14, 21.53], [-4.77, -0.4, 21.01], [-6.83, -13.8, 20.99], [-2.98, -0.41, 21.01], [-5.96, -14.33, 19.5], [-3.93, -0.97, 19.58], [-7.78, -14.28, 19.52], [-0.97, -1.57, 19.31], [-4.74, -13.66, 18.3], [-4.11, -12.15, 18.8], [-3.07, -13.47, 18.75]], "largest_force_eV_per_A": 0.075}, "run_times": ["structure search with the learned potential PET-MAD and D3 (185 atoms): 320 s on 16 vCPUs (AMD EPYC).", "r²SCAN+rVV10 relaxation of a slab in our DFT code, 4 runs (80 to 185 atoms): 160 to 4,052 s each on 16 vCPUs (Intel Xeon).", "r²SCAN+rVV10 single point of a slab in our DFT code, 3 runs (80 to 185 atoms): 47 to 337 s each on 16 vCPUs (Intel Xeon)."]}